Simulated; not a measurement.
{"formula": "Ti3Ni4As4", "space_group": "I-42m", "property": "effective masses", "method": {"name": "r²SCAN without spin–orbit coupling or phonons, as the bare bands' conductivity masses, averaged over each edge's carriers at 300 K", "program": "The DFT code and BoltzTraP2 26.3.1", "known_error": "We have no test on the edges of a gap that may lie between d levels, whose masses depend strongly on the functional."}, "notes": ["A carrier's mass is the harmonic mean over directions.", "The distance to the next band is the least at one k-point, among the states within 0.1 eV of the edge.", "Coordinates of k are in the reciprocal axes of the conventional cell."], "values": {"electron_mass_mₑ": 1.6, "electron_masses_by_direction_mₑ": {"in the ab plane": 2.1, "along c": 1.0}, "electron_density_of_states_mass_mₑ": 3.8, "effective_density_of_conduction_states_at_300_K_per_cm3": 1.9e+20, "conduction_bottom_at": "near k = (0.07, 0, 1)", "distance_to_the_next_conduction_band_eV": 0.0, "hole_mass_mₑ": 1.2, "hole_density_of_states_mass_mₑ": 3.6, "effective_density_of_valence_states_at_300_K_per_cm3": 1.7e+20, "valence_top_at": "Γ", "distance_to_the_next_valence_band_eV": 0.0}, "structure": {"cell": {"a": 5.578, "c": 11.033}, "sites": [["Ti", "2a", 0, 0, 0], ["Ti", "4d", 0, 0.5, 0.25], ["Ni", "8i", 0.2447, 0.2447, 0.1273], ["As", "4c", 0, 0.5, 0], ["As", "4e", 0, 0, 0.2568]], "relaxed_in": "r²SCAN", "starting_structure": "a calculated one from the Open Quantum Materials Database"}, "ground_state": {"method": "r²SCAN", "program": "dft", "energy_above_hull_meV_per_atom": 0, "magnetic_order": "none"}, "notes_on_the_results": {"notes": ["The remaining notes are on the crystal's structure and ground state.", "At its size, the gap in r²SCAN is typically 20 to 40% too narrow, by our tests, and can be under half the real one."]}, "run_times": {"this_property": ["r²SCAN single point with band energies, 2 runs (11 atoms, 147 k-points): 12 s (bands at 1 k-point) and 17 s (bands at 38 k-points) on 4 vCPUs (AMD EPYC).", "r²SCAN single point with band energies, 5 runs (11 atoms, 147 k-points): from 20 s (bands at 248 k-points) to 31 s (bands at 320 k-points) on 16 vCPUs (AMD EPYC), summing to 2.1 min.", "BoltzTraP2, band interpolation and Boltzmann transport (11 atoms, 9 bands, 704 irreducible k-points): 27 s on 4 vCPUs (AMD EPYC).", "Together these used 38 vCPU-minutes."]}}